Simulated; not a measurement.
{"film": "amorphous LaAlO₃", "guest": "Zr", "charge": "+4", "method": "Plane-wave PAW DFT in our DFT code, at Γ, in fixed periodic cells with one added atom of the guest. Many starts were proposed by a learned potential, and r²SCAN found every structure here, with a cutoff of 330 eV, coarse grids and a held total spin. Energies are single points at those structures, with a free spin and the program's search for lower electronic states, in r²SCAN, r²SCAN+rVV10 and PBEsol at 570 eV, and in HSE06 and DD-PBE0 at 510 eV. (The cutoffs are smooth, and the program's warnings quote their upper ends, 10% higher.) Another method may prefer another site, spin or path than r²SCAN's. DD-PBE0 is PBE0 with 1/ε∞ of exact exchange, here 0.29. A full shell with a wide gap was tested for a magnetic state only in r²SCAN. There is no spin–orbit coupling, and no thermal or zero-point term. A cell's highest filled and lowest empty Kohn–Sham levels are given where they lie at the guest, shifted for its images, which can put them outside the gap.", "cells": "The film is modelled by 6 periodic cells, with no surface, which were chosen from 8 for a low energy and a wide gap. First the learned potential PET-MAD-S 1.6 quenched them from the melt at a median rate of about 60 K/ps, with springs to keep hot anions from pairing. r²SCAN, in an earlier build of our DFT code, then aged each by keeping whichever of over 100 local disturbances lowered it, and r²SCAN+rVV10 relaxed it to zero stress. This record uses 2 of them.", "check_against_measurements": "This film and charge haven't been checked. In the method's main check, which it missed, singly charged ions' barriers in SiO₂ and As₂Se₃ were about a quarter too low. Six looser comparisons were from 56% too low to 31% too high, and four disputed or doubtful measurements were missed by factors of 2 to 9.", "known_errors": "Cells' barriers scatter by a median 21% of their mean. A missed chain leaves a barrier too high, and a missed site too low. Searched twice as hard from another seed, 11 barriers under 2.8 eV moved by a mean of 7% (37% at worst). Higher ones are usually too high: 11 moved by a mean of 12% (39% at worst), mostly downwards. The RPA, at r²SCAN's structures, differed from 113 full shells' barriers by a mean of 4%, and VASP's r²SCAN from 14 barriers by 1%. In cells four times as large, 9 barriers at charge +1 moved by a mean of 1.4%, and 3 other saddles weren't found again. Real films have rarer and deeper traps, and other defects, than a few small cells do.", "film_alone": {"atoms_in_a_cell": {"Al": 21, "La": 21, "O": 63}, "density_g_per_cm3": 4.99, "r²SCAN_permittivity_at_Γ_as_a_median_of_three_cells": {"static": 16.14, "optical": 3.48}, "gap_at_Γ_eV": {"r²SCAN": 4.15, "r²SCAN+rVV10": 4.06, "PBEsol": 3.61, "HSE06": 5.2, "DD-PBE0": 6.3}}, "definitions": "A cell's barrier is the highest top on the lowest chain of hops found that takes the guest from its lowest site to a site at least 10 Å away, and counts from the lowest site. The search, in r²SCAN, pulled the guest from the low sites in many directions, ran elastic bands between some of them, converged the saddles that mattered, and relaxed to both sides of each. The other methods were run only at the first site and r²SCAN's one or two highest tops, so they can miss their own highest. It's that atom's own barrier, with no field and no other defect. The charge is the whole cell's, and the barrier has no correction for its images. The film's strain energy is that of its atoms as they stand, with the guest taken away, over the untouched film. Its lasting change compares the last site with the first, each emptied and relaxed. Two of the film's atoms count as bonded up to 0.33 Å over their covalent radii's sum, unless both are Si, Ge, B or P and they share two or more N, O or C neighbours. A bond is listed as broken or made only if their distance also changes by over 0.5 Å, and a metal's contacts with metals, Si or Ge aren't listed.", "this_charge's_mean_energy_over_the_stablest_at_mid-gap_eV": {"r²SCAN": 0.0, "HSE06": 0.0}, "mean_barrier_eV": {"r²SCAN": 4.68, "r²SCAN+rVV10": 4.68, "PBEsol": 4.33, "HSE06": 4.69, "DD-PBE0": 4.72}, "methods_spread_percent_of_r²SCAN's": 8, "methods_agree_on_the_cells'_order": true, "rates": {"about": "log₁₀ of the rate a second of such a move, from each method's mean barrier, with an assumed prefactor of 10¹³ a second, no field, and the film and the charge unchanged. An error of 0.2 eV is 1.5 powers of ten at 400 °C.", "100 °C": {"r²SCAN": -50.2, "r²SCAN+rVV10": -50.2, "PBEsol": -45.5, "HSE06": -50.3, "DD-PBE0": -50.7, "r²SCAN's_slowest_and_fastest_cells": [-61.1, -39.4]}, "400 °C": {"r²SCAN": -22.0, "r²SCAN+rVV10": -22.0, "PBEsol": -19.4, "HSE06": -22.1, "DD-PBE0": -22.3, "r²SCAN's_slowest_and_fastest_cells": [-28.1, -16.1]}}, "by_cell": {"cell 1": {"search": "10 paths that a learned potential proposed, 157 pulls and 9 bands met 138 sites and 40 converged saddles, in 11,417 force calls, of which the last 4,883 gained little or nothing.", "barrier_eV": {"r²SCAN": 3.88, "r²SCAN+rVV10": 3.9, "PBEsol": 3.54, "HSE06": 3.81, "DD-PBE0": 3.83}, "r²SCAN": {"lowest_site": {"film's_bonds_changed": {"broken": {"Al–O": 1, "La–O": 10}, "made": {"La–O": 7}}, "neighbours_Å": "O 2.00, O 2.03, O 2.12, O 2.17, O 2.20, O 2.25", "guest's_Bader_charge_e": 2.65, "cell's_moment_μB": 0, "film's_strain_energy_eV": 10.8, "atoms_within_3.6_Å_of_the_guest_xyz": "O 1.87 0.17 0.70; O -0.33 -1.88 0.69; O 0.86 0.01 -1.94; O -0.16 2.16 -0.14; O -1.96 -0.21 -0.97; O -1.07 0.26 1.96; La 2.07 -2.07 1.68; La -2.58 2.03 -0.83; O 1.68 -2.80 -1.00; La 3.02 0.77 -1.56; Al -2.38 -1.42 -2.17; Al -0.45 3.37 1.13"}, "highest_top": {"distance_from_the_lowest_site_Å": 8.3, "film's_bonds_changed_since_then": {"broken": {"Al–O": 2, "La–O": 11}, "made": {"Al–O": 3, "La–O": 11}}, "neighbours_Å": "O 1.92, O 1.94, O 1.98, O 2.10, O 2.76, O 2.92", "guest's_Bader_charge_e": 2.49, "cell's_moment_μB": 0, "film's_strain_energy_eV": 12.09, "atoms_within_3.6_Å_of_the_guest_xyz": "O 0.79 -1.14 -1.32; O 0.29 1.67 -0.95; O 1.40 0.19 1.39; O -2.03 0.25 0.46; O -0.17 -2.22 1.64; O -1.95 -0.09 -2.16; Al -2.77 -0.80 -0.86; Al -2.18 2.19 0.28; La 2.46 0.75 -1.75; O -1.14 2.60 1.64; La -0.21 0.67 3.29; La 2.36 -2.58 0.05"}, "hops": [{"top_eV": 3.32, "neighbours_at_the_top_Å": "O 1.99, O 2.00, O 2.06, O 2.09, O 2.10", "next_site_eV": 0.16, "neighbours_there_Å": "O 2.06, O 2.09, O 2.10, O 2.15, O 2.20, O 2.34, O 2.97", "guest_moves_Å": 4.5, "film's_largest_move_Å": 2.8, "lesser_sites_passed": 6}, {"top_eV": 3.48, "neighbours_at_the_top_Å": "O 1.92, O 2.03, O 2.05, O 2.31, O 2.46, O 2.57, O 2.58", "next_site_eV": 2.23, "neighbours_there_Å": "O 2.01, O 2.02, O 2.09, O 2.16, O 2.19, O 2.25", "guest_moves_Å": 3.1, "film's_largest_move_Å": 2.4, "lesser_sites_passed": 3}, {"top_eV": 3.74, "neighbours_at_the_top_Å": "O 1.96, O 1.98, O 2.06, O 2.08, O 2.35, O 2.62", "next_site_eV": 2.89, "neighbours_there_Å": "O 1.95, O 2.01, O 2.08, O 2.12, O 2.17, O 2.63", "guest_moves_Å": 1.4, "film's_largest_move_Å": 1.8, "lesser_sites_passed": 2}, {"top_eV": 3.88, "neighbours_at_the_top_Å": "O 1.92, O 1.94, O 1.98, O 2.10, O 2.76, O 2.92", "next_site_eV": 1.41, "neighbours_there_Å": "O 1.94, O 2.00, O 2.14, O 2.21, O 2.23, O 2.34", "guest_moves_Å": 2.2, "film's_largest_move_Å": 1.7, "lesser_sites_passed": 3}, {"top_eV": 2.81, "neighbours_at_the_top_Å": "O 1.97, O 1.98, O 2.06, O 2.08, O 2.19", "next_site_eV": 1.42, "neighbours_there_Å": "O 2.01, O 2.07, O 2.07, O 2.10, O 2.20, O 2.31", "guest_moves_Å": 0.8, "film's_largest_move_Å": 1.7, "lesser_sites_passed": 5}, {"top_eV": 3.47, "neighbours_at_the_top_Å": "O 1.91, O 1.92, O 2.05, O 2.14, O 2.73, O 2.97", "next_site_eV": 0.55, "neighbours_there_Å": "O 1.99, O 2.15, O 2.20, O 2.22, O 2.23, O 2.33, O 2.38", "guest_moves_Å": 2.3, "film's_largest_move_Å": 1.8, "lesser_sites_passed": 1}], "film's_bonds_changed_at_the_end": {"broken": {"La–O": 13}, "made": {"Al–O": 1, "La–O": 13}}, "lasting_change_in_the_film_eV": 0.19}}, "cell 2": {"search": "14 paths that a learned potential proposed, 419 pulls and 14 bands met 325 sites and 86 converged saddles, in 31,299 force calls, of which the last 10,890 gained little or nothing. It had gone on from a lower site that was found after it first ended.", "barrier_eV": {"r²SCAN": 5.48, "r²SCAN+rVV10": 5.47, "PBEsol": 5.12, "HSE06": 5.56, "DD-PBE0": 5.6}, "r²SCAN": {"lowest_site": {"film's_bonds_changed": {"broken": {"Al–O": 1, "La–O": 17}, "made": {"Al–O": 1, "La–O": 11}}, "neighbours_Å": "O 1.98, O 2.05, O 2.06, O 2.07, O 2.18, O 2.49", "guest's_Bader_charge_e": 2.59, "cell's_moment_μB": 0, "film's_strain_energy_eV": 9.75, "atoms_within_3.6_Å_of_the_guest_xyz": "O -0.88 -1.77 -0.01; O 1.95 0.49 -0.41; O 0.07 1.28 1.62; O -0.27 0.70 -1.93; O -2.04 0.75 0.17; O 1.49 -1.25 1.56; Al -1.67 1.31 1.81; Al 2.84 -0.64 0.57; Al -0.17 -0.36 -3.34; O 0.31 -1.98 -2.87; La -3.22 -1.37 0.42"}, "highest_top": {"distance_from_the_lowest_site_Å": 9.8, "film's_bonds_changed_since_then": {"broken": {"Al–O": 3, "La–O": 21}, "made": {"Al–O": 4, "La–O": 25}}, "neighbours_Å": "O 1.91, O 2.02, O 2.08, O 2.12, O 2.20", "guest's_Bader_charge_e": 2.59, "cell's_moment_μB": 0, "lowest_empty_level": {"over_the_film's_valence_edge_eV": 2.87, "share_on_the_guest": 0.46}, "film's_strain_energy_eV": 11.65, "atoms_within_3.6_Å_of_the_guest_xyz": "O 1.10 -0.52 1.47; O -1.48 -1.37 -0.07; O 1.02 1.78 -0.35; O 1.52 -0.46 -1.40; O -1.73 1.15 -0.74; Al -2.35 -0.41 -1.28; Al 1.67 1.25 -1.92; La 1.75 1.59 2.23; Al 1.49 -1.88 -2.45; O 0.39 -2.98 -1.68; O -0.47 1.34 3.16; O -1.81 -0.61 -2.94; O 0.53 1.37 -3.24"}, "hops": [{"top_eV": 1.86, "neighbours_at_the_top_Å": "O 1.96, O 1.97, O 2.01, O 2.20, O 2.28, O 2.38", "next_site_eV": 0.58, "neighbours_there_Å": "O 1.95, O 2.01, O 2.04, O 2.10, O 2.32, O 2.55", "guest_moves_Å": 1.0, "film's_largest_move_Å": 2.4}, {"top_eV": 3.35, "top_is": "the highest point of a pull or a band, as no saddle converged", "neighbours_at_the_top_Å": "O 1.89, O 1.95, O 1.99, O 2.14, O 2.45, O 2.93", "next_site_eV": 0.45, "neighbours_there_Å": "O 2.02, O 2.02, O 2.07, O 2.07, O 2.28, O 2.29", "guest_moves_Å": 1.0, "film's_largest_move_Å": 1.5}, {"top_eV": 4.01, "top_is": "the highest point of a pull or a band, as no saddle converged", "neighbours_at_the_top_Å": "O 1.95, O 2.05, O 2.08, O 2.12, O 2.50, O 2.56, O 2.97", "next_site_eV": 2.48, "neighbours_there_Å": "O 1.96, O 2.02, O 2.04, O 2.14, O 2.22, O 2.29", "guest_moves_Å": 3.2, "film's_largest_move_Å": 1.8}, {"top_eV": 4.74, "top_is": "the highest point of a pull or a band, as no saddle converged", "neighbours_at_the_top_Å": "O 1.98, O 1.99, O 1.99, O 2.06, O 2.51", "next_site_eV": 3.36, "neighbours_there_Å": "O 1.96, O 2.05, O 2.11, O 2.11, O 2.18, O 2.32", "guest_moves_Å": 5.2, "film's_largest_move_Å": 2.8, "lesser_sites_passed": 5}, {"top_eV": 4.75, "top_is": "the highest point of a pull or a band, as no saddle converged", "neighbours_at_the_top_Å": "O 1.89, O 1.98, O 2.00, O 2.07, O 2.75", "next_site_eV": 2.0, "neighbours_there_Å": "O 2.03, O 2.06, O 2.06, O 2.10, O 2.20, O 2.22", "guest_moves_Å": 2.9, "film's_largest_move_Å": 4.2, "lesser_sites_passed": 4}, {"top_eV": 5.48, "neighbours_at_the_top_Å": "O 1.91, O 2.02, O 2.08, O 2.12, O 2.20", "next_site_eV": 4.79, "neighbours_there_Å": "O 1.90, O 2.08, O 2.15, O 2.18, O 2.31, O 2.34", "guest_moves_Å": 3.1, "film's_largest_move_Å": 1.1, "lesser_sites_passed": 1}], "film's_bonds_changed_at_the_end": {"broken": {"Al–O": 3, "La–O": 21}, "made": {"Al–O": 4, "La–O": 26}}, "lasting_change_in_the_film_eV": 1.19}}}, "doubts": ["Some of these results are doubtful; see the notes after them."], "notes_on_the_results": {"doubts": ["In cell 1 the guest leaves the film damaged, so a lower way probably exists, which may be a collective one.", "In cell 2 the guest leaves the film damaged, so a lower way probably exists, which may be a collective one."]}, "run_times": ["further relaxations at one charge, in r²SCAN at the searches' cutoff, in our DFT code, 2 runs (106 atoms): 74 to 107 s each on one H100.", "a stretch of the search for hops, in r²SCAN at the searches' cutoff, in our DFT code, 7 runs (106 atoms): 337 to 1,141 s each on one H100.", "searches for saddles and their ends with a learned potential, and not DFT, 6 runs (106 atoms): 579 to 804 s each on one shared H100.", "saddles from proposed paths, in r²SCAN at the searches' cutoff, in our DFT code, 3 runs (106 atoms): 138 to 335 s each on one H100.", "single points in r²SCAN, with the search for lower states, in our DFT code, 9 runs (105 to 106 atoms): 84 to 829 s each on 8 vCPUs (AMD EPYC 9755).", "single points in r²SCAN, then r²SCAN+rVV10, then PBEsol, with the search for lower states, in our DFT code, 5 runs (106 atoms): 149 to 213 s each on 8 vCPUs (AMD EPYC 9755).", "single points in HSE06, then DD-PBE0, with the search for lower states, in our DFT code, 5 runs (106 atoms): 16 to 24 s each on one H100.", "relaxations of the film with the guest taken out, in r²SCAN at the searches' cutoff, in our DFT code, 3 runs (105 atoms): 426 to 1,468 s each on 4 vCPUs (AMD EPYC 9755).", "bands that could complete a lower chain, in r²SCAN at the searches' cutoff, in our DFT code (106 atoms): 47 s on one H100."]}